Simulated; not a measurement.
{"formula": "Zr2CoZn", "space_group": "Amm2", "property": "relaxed structure and formation energy", "method": {"name": "r²SCAN", "program": "dft", "known_error": "On magnetic metals in our tests, it missed measured formation enthalpies by 0.08 eV per atom and volumes by 2% on average. Its competing phases and elements may have used any of our builds. Put on one zero, their energies agreed within 0.13 meV per atom in nine of ten, but about one magnetic run in fifty ended in another state."}, "notes": ["A learned potential took the relaxation's first steps, and DFT finished it. No distortion of lower symmetry was looked for, except any that an order of spins or orbitals brings, so the crystal may be unstable against one.", "The hull is built from a list of measured and predicted phases of these elements, in the same method. Most of those were relaxed by a learned potential and then loosely by DFT, which in a few left the potential's cell as it was.", "In our tests the cohesive energies of 22 transition metals missed by 0.4 eV per atom on average, and a compound carries its elements' errors in proportion.", "The states at the Fermi level are averaged over about 0.1 eV.", "A label such as Zr1 counts that element's sites, in the structure's order.", "The formation energy is relative to ω-Zr (lower in r²SCAN than its usual form), ferromagnetic fcc Co (lower in r²SCAN than its usual form) and hcp Zn.", "Our list of phases has no other structure of this formula, so none was compared.", "r²SCAN puts the magnetic metals Cr, Fe and Co too low in energy beside many of their compounds, so one that has been made can seem unstable, most of all where that element is among its competing phases. In our tests, the formation energies of CoSb, Co₂P, Zr₂Co, HfCo₂, FeGe, FeSi and Cr₃Si lay about 0.1 to 0.2 eV per atom above measured ones, but those of Pt's alloys with Cr or Fe (CrPt₃, FePt, FePt₃ and Fe₃Pt) lay about as far below.", "r²SCAN can give a metal moments that are too large, or that the real one lacks, and can choose the wrong order."], "values": {"formation_energy_eV_per_atom": -0.219, "energy_above_hull_meV_per_atom": 101, "cohesive_energy_eV_per_atom": 4.61, "band_gap_eV": 0.0, "states_at_fermi_level_per_eV_per_atom": 0.89, "unenhanced_sommerfeld_coefficient_mJ_per_K2_per_mol_of_atoms": 2.09, "density_g_per_cm3": 7.2, "volume_Å3_per_atom": 17.68, "magnetic_order": "antiferromagnetic", "kind_of_order_is_decided_in_this_method": true, "net_moment_μB_per_formula_unit": 0.0, "dimensions_of_bonding": 3, "is_polar": true, "nearest_neighbours_Å": {"Co–Zn": 2.64, "Zr–Co": 2.73, "Zr–Zn": 2.76}, "neighbours": {"Zr1": "4 Zn at 2.76 Å, 3 Co (1 at 2.77 and 2 at 2.88 Å) and 6 Zr (2 at 3.31 and 4 at 3.42 Å)", "Zr2": "4 Co at 2.73 Å, 3 Zn (2 at 2.79 and 1 at 2.88 Å) and 6 Zr (2 at 3.31 and 4 at 3.42 Å)", "Co": "2 Zn at 2.64 Å and 7 Zr (4 at 2.73, 1 at 2.77 and 2 at 2.88 Å)", "Zn": "2 Co at 2.64 Å, 7 Zr (4 at 2.76, 2 at 2.79 and 1 at 2.88 Å) and 2 Zn at 3.31 Å"}, "shortest_distances_of_other_pairs_Å": {"Co–Co": 3.31}, "lowest_mixture_of_other_formulas": [{"formula": "ZrCo", "space_group": "Pm-3m", "share_of_atoms": 0.5, "formation_energy_eV_per_atom": -0.318, "structure_is_from": "the Materials Project"}, {"formula": "ZrZn", "space_group": "Pm-3m", "share_of_atoms": 0.5, "formation_energy_eV_per_atom": -0.322, "structure_is_from": "the Materials Project"}], "energy_above_that_mixture_meV_per_atom": 101}, "structure": {"cell": {"a": 4.173, "b": 3.308, "c": 10.246}, "sites": [["Zr", "2a", 0, 0, 0], ["Zr", "2b", 0.5, 0, 0.2906], ["Co", "2a", 0, 0, 0.7296], ["Zn", "2b", 0.5, 0, 0.5714]], "relaxed_in": "r²SCAN", "before_relaxation": {"source": "a calculated one from the Alexandria database", "space_group": "Amm2", "cell": {"a": 4.068, "b": 3.404, "c": 10.242}, "sites": [["Zr", "2a", 0, 0, 0], ["Zr", "2b", 0.5, 0, 0.2937], ["Co", "2a", 0, 0, 0.7372], ["Zn", "2b", 0.5, 0, 0.5769]]}}, "run_times": {"relaxation_and_ground_state": ["The learned potential PET-OMat, first guess at the structure, which DFT may not use (4 atoms): 9 s on 4 vCPUs (Intel Xeon).", "r²SCAN single point, 9 runs: from 13 s (4 atoms, 480 k-points, light settings) to 51 s (8 atoms, 240 k-points, spin-polarised, light settings) on 4 vCPUs (Intel Xeon), summing to 4.7 min.", "r²SCAN single point, 5 runs (spin-polarised): from 17 s (8 atoms, 270 k-points, light settings) to 37 s (16 atoms, 144 k-points, light settings) on 16 vCPUs, summing to 2.4 min.", "r²SCAN relaxation, 4 runs (spin-polarised): from 20 s (4 atoms, 540 k-points, 8 steps) to 52 s (4 atoms, 3,072 k-points, 4 steps) on 16 vCPUs (Intel Xeon), summing to 2.4 min.", "r²SCAN single point with band energies (8 atoms, 1,536 k-points, bands at 262 k-points, spin-polarised): 70 s on 16 vCPUs (Intel Xeon).", "Together these used 1.9 vCPU-hours."]}}